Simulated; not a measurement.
{"conductor": "Ni (fcc)", "space_group": "Fm-3m (225)", "shape": "a free-standing (111) film", "atoms_in_the_bare_cut's_repeat": "Ni6", "nominal_thickness_nm_at_PBEsol's_lattice": 1.2, "series": ["The (111) films of Ni (fcc)", "Conductors' bare films of about 1.15 nm in thickness"], "about": "The ballistic conductance counts the channels that are open along the current, with the atoms at rest. It's the most that this perfect periodic structure could pass, with ideal contacts, and isn't a resistivity: a real line conducts far less once it's longer than a mean free path, and roughness can scatter its surface's states most.", "method": "Plane-wave PAW DFT in VASP, in PBEsol, r²SCAN and RPBE, at 450 eV, with the datasets Ni, about 15 Å of vacuum and no dipole correction. The structure is PBEsol's, and in r²SCAN and RPBE it's scaled evenly to that method's own bulk volume, without being relaxed again. The self-consistent run, which gives the work function, has a Gaussian smearing of 0.06 eV, and k-points that span 60 Å or more. In its fixed potential we took the bands and their slopes at 980 k-points in PBEsol, on a mesh that is 2 times as fine near the Fermi level. Our own script then continued each level linearly across its cell of that mesh, found the chemical potential at 300 K, and averaged the number of open channels over the electrons' energies. The bulk's values are calculated likewise, along the same direction. The nominal thickness is that of a layer that holds the conductor's atoms at the bulk's mean volume for an atom. The excess energy is at 0 K, over as much of the bulk crystal as its atoms make. 1 fΩ m² is 10⁻¹⁵ Ω m², and one quantum is 77.5 µS.", "structure_found_by": "It's a flat cut through the crystal. It keeps PBEsol's bulk lattice along its plane, in the shortest repeat. PBEsol relaxed all its atoms, both as cut and from a shaken start with no symmetry. The shaken one ended no lower, to within 4 meV, so PBEsol then relaxed the other. Longer repeats and other packings weren't searched, so it needn't be the lowest form, and a real film might reconstruct or break up. PBEsol's relaxation has 0.1 eV of smearing, and k-points that span 40 Å or more. With those it also tried a start with parallel moments and one with mixed signs. As in the bulk, it was relaxed with moments, and the lowest state was kept. The other methods start from its moments. Each method's final run also started from larger moments, whose state is taken, with no further relaxation, if it's over 3 meV lower. Another magnetic order may be lower still.", "tests": "Our sums gave free electrons' exact conductance within 1% in one, two and three dimensions, but they can miscount at a node or a small gap, usually upwards, unless the mesh there is very fine. Several metals' bulk conductances are within about 1% of those that a second code, our DFT code, gave by another method, and CoSi's and CuAl2's within 3%. A finer mesh moved most tested bulks' by at most about 1%. In seven films, of Cu, Ru, Mo, NiAl, MoP, CoSi and NbAs, a cutoff of 600 eV, 5 Å more vacuum, denser k-points or a finer mesh for the bands moved r²SCAN's conductance by at most 1.1%, its excess energy by 0.4% and its work function by 0.03 eV (0.7%). ", "lab_check": "The conductance hasn't been checked against measurements. The work functions missed our check, on 24 clean faces of ten elements, in films of 1.5 nm or more, against Derry, Kern and Worth's recommended values (as arXiv:1902.07811 quotes them). On average r²SCAN's were 0.28 eV (5.9%) off, PBEsol's 0.20 eV (4.2%) and RPBE's 0.41 eV (8.7%), mostly too low, where our mark was 5%. Their changes between faces were 38 to 43% off, against a mark of 35%, though about 89% had the right sign.", "results": {"PBEsol": {"ballistic_conductance_along": {"[10-1]": {"in_quanta_of_2e2_over_h_per_nm_of_width": 25.3, "per_area_of_the_cross_section_per_fOhm_m2": 1.64, "the_bulk's_per_fOhm_m2": 1.9, "over_the_bulk's": 0.859, "quanta_with_the_chemical_potential_shifted_by_eV": {"-0.2": 25.5, "-0.1": 25.3, "+0.1": 26.3, "+0.2": 23.8}, "percent_in_the_up_spin": 32, "conductivity_over_the_bulk's_if_all_states_had_one_lifetime": 0.837}, "[1-21]": {"in_quanta_of_2e2_over_h_per_nm_of_width": 24.2, "per_area_of_the_cross_section_per_fOhm_m2": 1.56, "the_bulk's_per_fOhm_m2": 1.9, "over_the_bulk's": 0.824, "quanta_with_the_chemical_potential_shifted_by_eV": {"-0.2": 24.6, "-0.1": 24.2, "+0.1": 25.1, "+0.2": 22.5}, "percent_in_the_up_spin": 32, "conductivity_over_the_bulk's_if_all_states_had_one_lifetime": 0.837}}, "density_of_states_at_the_chemical_potential_per_eV_and_atom_of_the_conductor": 1.7, "the_bulk's_density_of_states": 1.67, "work_function_eV": 5.22, "excess_energy_eV_per_atom": 0.248, "excess_energy_per_nominal_surface_J_m2": 2.3, "moments_in_the_atoms'_spheres_muB": {"least": 0.62, "most": 0.66, "sum": 3.86}}, "r²SCAN": {"lengths_scaled_by": 1.0049, "ballistic_conductance_along": {"[10-1]": {"in_quanta_of_2e2_over_h_per_nm_of_width": 23.3, "per_area_of_the_cross_section_per_fOhm_m2": 1.5, "the_bulk's_per_fOhm_m2": 1.7, "over_the_bulk's": 0.884, "quanta_with_the_chemical_potential_shifted_by_eV": {"-0.2": 22.7, "-0.1": 23.1, "+0.1": 23.9, "+0.2": 25.0}, "percent_in_the_up_spin": 38, "conductivity_over_the_bulk's_if_all_states_had_one_lifetime": 0.913}, "[1-21]": {"in_quanta_of_2e2_over_h_per_nm_of_width": 21.9, "per_area_of_the_cross_section_per_fOhm_m2": 1.41, "the_bulk's_per_fOhm_m2": 1.68, "over_the_bulk's": 0.838, "quanta_with_the_chemical_potential_shifted_by_eV": {"-0.2": 21.3, "-0.1": 21.6, "+0.1": 22.5, "+0.2": 23.6}, "percent_in_the_up_spin": 38, "conductivity_over_the_bulk's_if_all_states_had_one_lifetime": 0.913}}, "density_of_states_at_the_chemical_potential_per_eV_and_atom_of_the_conductor": 1.02, "the_bulk's_density_of_states": 1.2, "work_function_eV": 4.88, "excess_energy_eV_per_atom": 0.231, "excess_energy_per_nominal_surface_J_m2": 2.11, "moments_in_the_atoms'_spheres_muB": {"least": 0.71, "most": 0.78, "sum": 4.54}}, "RPBE": {"lengths_scaled_by": 1.026, "ballistic_conductance_along": {"[10-1]": {"in_quanta_of_2e2_over_h_per_nm_of_width": 24.6, "per_area_of_the_cross_section_per_fOhm_m2": 1.55, "the_bulk's_per_fOhm_m2": 1.74, "over_the_bulk's": 0.89, "quanta_with_the_chemical_potential_shifted_by_eV": {"-0.2": 24.7, "-0.1": 24.4, "+0.1": 25.5, "+0.2": 23.0}, "percent_in_the_up_spin": 33, "conductivity_over_the_bulk's_if_all_states_had_one_lifetime": 0.876}, "[1-21]": {"in_quanta_of_2e2_over_h_per_nm_of_width": 23.4, "per_area_of_the_cross_section_per_fOhm_m2": 1.48, "the_bulk's_per_fOhm_m2": 1.73, "over_the_bulk's": 0.852, "quanta_with_the_chemical_potential_shifted_by_eV": {"-0.2": 23.6, "-0.1": 23.3, "+0.1": 24.2, "+0.2": 21.6}, "percent_in_the_up_spin": 32, "conductivity_over_the_bulk's_if_all_states_had_one_lifetime": 0.876}}, "density_of_states_at_the_chemical_potential_per_eV_and_atom_of_the_conductor": 1.77, "the_bulk's_density_of_states": 1.73, "work_function_eV": 4.83, "excess_energy_eV_per_atom": 0.191, "excess_energy_per_nominal_surface_J_m2": 1.68, "moments_in_the_atoms'_spheres_muB": {"least": 0.67, "most": 0.72, "sum": 4.2}}}, "agreement_on_the_conductance_per_area": {"[10-1]": {"range_across_methods_as_percent_of_their_mean": 9, "it_is": "below the bulk's in every method"}, "[1-21]": {"range_across_methods_as_percent_of_their_mean": 11, "it_is": "below the bulk's in every method"}}, "inside_the_film": {"about": "In PBEsol. The shares of the conductance along [10-1] weigh each state by its projections on the atoms' spheres, which favour d orbitals.", "layers": 6, "spacings_of_the_top_layers_in_the_bulk_and_here_A": [[1.999, 1.971], [1.999, 1.999], [1.999, 2.0]], "percent_of_the_conductance_by_layer_from_the_top": [["Ni", 17.8], ["Ni", 16.6], ["Ni", 15.6], ["Ni", 15.6], ["Ni", 16.6], ["Ni", 17.8]]}, "structure_in_PBEsol": {"repeat_A": [[2.4478, 0.0, 0.0], [1.2239, 2.1198, 0.0]], "currents'_directions": {"[10-1]": [1.0, 0.0, 0.0], "[1-21]": [0.0, -1.0, 0.0]}, "atoms_A": [["Ni", 2.448, 1.413, 7.529], ["Ni", 1.224, 0.707, 9.501], ["Ni", 0.0, 0.0, 11.5], ["Ni", 2.448, 1.413, 13.5], ["Ni", 1.224, 0.707, 15.499], ["Ni", 0.0, 0.0, 17.471]], "their_moments_muB": [0.68, 0.67, 0.63, 0.63, 0.67, 0.68]}, "run_times": ["PBEsol relaxation of a bulk crystal, in VASP, 2 runs (1 atoms): 11 to 24 s each on 16 vCPUs (AMD EPYC, Intel Xeon).", "PBEsol bands of a bulk crystal, in VASP (1 atoms): 44 s on 16 vCPUs (AMD EPYC).", "r²SCAN relaxation of a bulk crystal, in VASP, 2 runs (1 atoms): 54 to 55 s each on 16 vCPUs (AMD EPYC, Intel Xeon).", "r²SCAN bands of a bulk crystal, in VASP (1 atoms): 229 s on 16 vCPUs (AMD EPYC).", "RPBE relaxation of a bulk crystal, in VASP, 2 runs (1 atoms): 16 to 18 s each on 16 vCPUs (AMD EPYC, Intel Xeon).", "RPBE bands of a bulk crystal, in VASP (1 atoms): 101 s on 16 vCPUs (AMD EPYC).", "PBEsol relaxation of a film, in VASP, 3 runs (6 atoms): 87 to 771 s each on 16 vCPUs (AMD EPYC, Intel Xeon).", "PBEsol single point of a film, in VASP, 3 runs (6 atoms): 85 to 115 s each on 16 vCPUs (AMD EPYC, Intel Xeon).", "PBEsol bands of a film, in VASP (6 atoms): 1,054 s on 16 vCPUs (AMD EPYC).", "PBEsol single point of a bulk crystal, in VASP (1 atoms): 68 s on 16 vCPUs (AMD EPYC).", "r²SCAN bands of a film, in VASP (6 atoms): 2,154 s on 16 vCPUs (Intel Xeon).", "r²SCAN single point of a film, in VASP (6 atoms): 323 s on 16 vCPUs (AMD EPYC).", "r²SCAN single point of a bulk crystal, in VASP (1 atoms): 268 s on 16 vCPUs (AMD EPYC).", "RPBE bands of a film, in VASP (6 atoms): 743 s on 16 vCPUs (Intel Xeon).", "RPBE single point of a film, in VASP (6 atoms): 101 s on 16 vCPUs (AMD EPYC).", "RPBE single point of a bulk crystal, in VASP (1 atoms): 100 s on 16 vCPUs (AMD EPYC)."]}